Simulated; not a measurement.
{"formula": "EuMgCdAs2", "space_group": "P3m1", "property": "Bader charges", "method": {"name": "r²SCAN, with Bader's analysis of the density", "program": "our DFT code", "known_error": "In our tests on over 100 crystals, our DFT code's and VASP's mean charges of an element differed by 0.01 e in the median, and by about 0.3 e at most, in perchlorates, where our DFT code's match a calculation with all the electrons."}, "notes": ["Sites are numbered by element in the order of the structure's list, and are given only where an element's atoms differ by 0.05 e or more.", "A Bader charge is not an oxidation state: in a salt it's usually smaller, and in an alloy it also counts how the atoms share the space.", "Our own script averages the atoms' charges, and gives any maximum of the density on a bond between two like atoms of a non-metal or metalloid to those atoms.", "Electrons between the atoms, as in an electride, count as an atom's unless the density has a maximum there.", "The remaining notes are on the crystal's structure and ground state.", "r²SCAN can make the volume of a compound of divalent Eu 5% too small.", "r²SCAN can choose the wrong magnetic order in a metal."], "caution": "The crystal's structure or ground state is in some doubt; see the notes after the results.", "structure": {"cell": {"a": 4.423, "c": 7.267}, "sites": [["Eu", "1a", 0, 0, 0], ["Mg", "1b", "1/3", "2/3", 0.372], ["Cd", "1c", "2/3", "1/3", 0.6345], ["As", "1b", "1/3", "2/3", 0.7532], ["As", "1c", "2/3", "1/3", 0.2537]], "relaxed_in": "r²SCAN", "starting_structure": "a calculated one from the Open Quantum Materials Database"}, "values": {"mean_charges_e": {"Eu": 1.38, "Mg": 1.6, "Cd": 0.38, "As": -1.68}, "charges_of_unlike_sites_e": {"As1": -1.38, "As2": -1.98}, "mean_basin_volumes_Å3": {"Eu": 21.1, "Mg": 7.0, "Cd": 22.5, "As": 36.2}}, "ground_state": {"method": "r²SCAN", "program": "our DFT code", "energy_above_hull_meV_per_atom": 0, "magnetic_order": "ferromagnetic", "kind_of_order_is_decided_in_this_method": false}, "notes_on_the_results": {"notes": ["The remaining notes are on the crystal's structure and ground state.", "The magnetic order is undecided, since the lowest states are too close to rank with confidence.", "r²SCAN puts europium's filled 4f states too high, which often closes a gap, and then makes its magnetic order unreliable. In that functional the crystal's electrons nearly fill whole bands, so the real one may well be a semiconductor."]}, "run_times": {"this_property": ["Our DFT code, r²SCAN single point with Bader charges (5 atoms, 900 k-points, spin-polarised): 61 s on 4 vCPUs (AMD EPYC)."]}}